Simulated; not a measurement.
{"formula": "LaAuSn", "space_group": "P6_3/mmc", "property": "band gap", "method": {"name": "HSE06, without phonons or spin–orbit coupling, but for the values that name the coupling", "program": "dft", "known_error": "In our tests HSE06 closed several narrow gaps, of up to 0.3 eV, and an optical one of 0.75 eV. A zero can also be false where the real crystal has a lower symmetry."}, "values": {"band_gap_eV": 0.0, "band_gap_with_spin_orbit_eV": 0.0}, "structure": {"cell": {"a": 4.716, "c": 8.384}, "sites": [["La", "2a", 0, 0, 0], ["Au", "2c", "1/3", "2/3", 0.25], ["Sn", "2d", "1/3", "2/3", 0.75]], "relaxed_in": "r²SCAN", "starting_structure": "a calculated one from the Open Quantum Materials Database"}, "ground_state": {"method": "r²SCAN", "program": "dft", "energy_above_hull_meV_per_atom": 18, "band_gap_eV": 0.0, "band_gap_with_spin_orbit_eV": 0.0, "magnetic_order": "none"}, "notes_on_the_results": {"notes": ["When HSE06 is made self-consistent with spin–orbit coupling, any gap is still under 0.05 eV.", "The remaining notes are on the crystal's structure and ground state.", "The crystal lies 18 meV per atom above another structure of this formula, one from the Materials Project in space group P6_3mc."]}, "run_times": {"this_property": ["HSE06 single point with band energies (6 atoms, 144 k-points, bands at 4 k-points): 31 s on 16 vCPUs (Intel Xeon).", "HSE06+SOC single point with band energies (6 atoms, 144 k-points, bands at 2 k-points): 3.9 min on 16 vCPUs (AMD EPYC).", "Together these used 71 vCPU-minutes."]}}